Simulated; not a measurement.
{"formula": "Rb2PtCl4F2", "space_group": "I4/mmm", "property": "refractive index and optical absorption", "method": {"name": "r²SCAN+rVV10 by independent particles, moved to HSE06's gap, without excitons, local fields, phonons or spin–orbit coupling", "program": "dft", "known_error": "In our tests on 54 crystals with direct gaps over 1.2 eV, it missed the refractive index measured below the gap by 3% on average, while Abbe numbers were about a quarter too high, and absorption near the edge was often only half the measured."}, "notes": ["If p, d or f levels of Pt form a band edge, spin–orbit coupling mixes them, which can brighten a weak or forbidden transition, though not one that parity forbids, and can shrink the spread between polarisations.", "If this gap lies between the filled and the empty d levels of Pt, excitations within that shell can absorb light far below it.", "The onsets share the error of HSE06's gap. We have no test on such crystals, and in our tests on nine compounds of Pd, Pt or Ir without moments, none an oxide, fluoride or chloride, HSE06 missed the measured gap by 0.3 eV on average, either way.", "Coordinates of k are in the reciprocal axes of the conventional cell.", "The remaining notes are on the crystal's structure and ground state.", "In our tests on compounds of Rh, Ir, Pd, Pt or Au with oxygen or a halogen, the gap in r²SCAN+rVV10 was typically 30 to 50% narrower than HSE06's, which may itself be too wide.", "With spin–orbit coupling a gap in r²SCAN+rVV10 is usually too narrow, so it needn't be nearer the real one than the gap without."], "caution": "Some of these results are doubtful; see the notes after them.", "values": {"refractive_index_at_long_wavelengths": 1.81, "electronic_permittivity": 3.26, "refractive_index_at_589_nm": 1.85, "refractive_index_at_589_nm_by_polarisation": {"across c": 1.93, "along c": 1.7}, "birefringence_at_long_wavelengths": 0.187, "birefringence_at_589_nm": 0.224, "abbe_number": 22, "onset_of_direct_absorption_at_1_per_μm_eV": 4.03, "onset_above_band_gap_eV": 0.8, "onset_of_direct_absorption_at_10_per_μm_eV": 4.4, "direct_absorption_at_589_nm_per_μm": 0, "efficiency_of_an_ideal_solar_cell_0.5_μm_thick_by_direct_absorption_percent": 0.5}, "structure": {"cell": {"a": 6.733, "c": 9.53}, "sites": [["Rb", "4d", 0, 0.5, 0.25], ["Pt", "2a", 0, 0, 0], ["Cl", "8h", 0.2434, 0.2434, 0], ["F", "4e", 0, 0, 0.2061]], "relaxed_in": "r²SCAN+rVV10", "starting_structure": "a calculated one, made by putting other elements into a structure from the Materials Project or the Crystallography Open Database and relaxing it with the learned potential PET-OMat"}, "ground_state": {"method": "r²SCAN+rVV10", "program": "dft", "energy_above_hull_meV_per_atom": 43, "magnetic_order": "none"}, "notes_on_the_results": {"notes": ["Every transition is moved up by 1.13 eV, which makes the least direct gap 3.22 eV, as in HSE06. That is also its band gap.", "The transition across r²SCAN+rVV10's least direct gap, at the zone-boundary point k = (0.5, 0.5, 0), is forbidden or nearly so: its Kane energy 2|p|²/m is under 0.01 eV. The first transition at that point whose mean Kane energy is 1 eV or more lies 1.80 eV higher.", "Direct absorption that is under 1 per μm, but can still matter in a thick piece, begins at the least direct gap of 3.22 eV.", "Some polarisation reaches 1 per μm at 3.90 eV, and at 4.37 eV all of them do, a spread of 0.47 eV. By axis, it is first reached at 3.90 eV across c and 4.37 eV along c. In between, the strongest absorption falls back to 1.8 per μm, at 4.30 eV.", "Up to 10 eV, the mean ε₂, smoothed by 0.1 eV, has peaks of 3.3 at 5.3 eV and 3.6 at 7.4 eV.", "Spin–orbit coupling, which is left out, narrows the least direct gap by 0.08 eV, and may move the onsets by as much."]}, "run_times": {"this_property": ["HSE06 single point with band energies (9 atoms, 75 k-points, bands at 4 k-points): 18 s on 16 vCPUs (Intel Xeon).", "r²SCAN+rVV10 single point with independent-particle optics (9 atoms, 75 k-points, 85 bands, k·p interpolation between the k-points): 39 s on 4 vCPUs (Intel Xeon).", "r²SCAN+rVV10 single point with independent-particle optics (9 atoms, 75 k-points, 1 k-point for the optics, 21 empty bands): 25 s on 4 vCPUs (Intel Xeon).", "Together these used 9.1 vCPU-minutes."]}}